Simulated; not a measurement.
{"formula": "NiO", "space_group": "Fm-3m", "property": "the electronic and static permittivities, Born charges and optical vibrations at Γ", "method": {"name": "the dielectric response, starting from the crystal as relaxed in HSEsol", "program": "our DFT code", "run_in": "HSEsol", "as_run": ["Our DFT code calculated the response to a field and the vibrations at Γ by perturbation theory in HSEsol, for the relaxed crystal, in its magnetic order and averaged over that order's domains."], "by_quantity": ["birefringence: HSEsol, of the electrons alone, at long wavelengths; in size", "refractive index: HSEsol, of the electrons alone, at long wavelengths"], "in_general": "Perturbation theory gives the electronic permittivity and, except in most magnets, the Born charges. Where it can't take the ground state's functional, another stands in. Harmonic vibrations give the ions' part. Against measurements, r²SCAN's electronic permittivity was typically 5% off (HSE06's 2%), at worst 31% high or 66% low, and the top frequency 3%. Across 120 crystals, r²SCAN's static permittivity was typically 4% off below 20, and 21% above. Our DFT code gives the electrons' response and force constants. A repeat uses VASP. Our own scripts take slopes where runs give only forces or Berry phases, impose symmetry and sum rules, find the modes, and apply Gonze and Lee's formulas."}, "values": {"electronic_permittivity": 5.31, "static_permittivity": 11.8, "refractive_index": 2.304, "birefringence": 0, "lowest_optical_vibration_at_Γ_in_cm⁻¹": 404, "highest_vibration_at_Γ_without_the_longitudinal_shift_in_cm⁻¹": 404, "highest_vibration_at_Γ_with_the_longitudinal_shift_in_cm⁻¹": 601}, "structure": {"cell": {"a": 4.128}, "sites": [["Ni", "4a", 0, 0, 0], ["O", "4b", 0.5, 0.5, 0.5]], "relaxed_in": "HSEsol", "starting_structure": "a measured one from the Crystallography Open Database"}, "notes_on_the_results": {"notes": ["Our DFT code calculated the response to a field and the vibrations at Γ by perturbation theory in HSEsol, for the relaxed crystal, in its magnetic order and averaged over that order's domains.", "Electronic permittivity ε∞, with the ions held: 5.31. Well below the gap and above the vibrations, the mean gives a refractive index of 2.304.", "Born charges in e, as means over directions: Ni +2.18, O −2.18.", "Static permittivity, with the ions free and the cell held: 11.8. The ions' part comes from the vibration at 404 cm⁻¹, whose kinetic energy is 79% O and 21% Ni.", "Optical vibrations at Γ, without the longitudinal shift, in cm⁻¹: 404* (×3). Those marked * are infrared-active. With the field that a long polar wave brings, the highest frequency in any direction is 601 cm⁻¹."]}, "run_times": {"this_calculation": ["Our DFT code, HSEsol DFPT Γ-point phonons with their ground state (4 atoms, 500 k-points, spin-polarised): 4.0 min on 16 vCPUs (Intel Xeon).", "Our DFT code, HSEsol single point (4 atoms, 108 k-points, spin-polarised): 11 s on 16 vCPUs (Intel Xeon).", "Our DFT code, HSEsol DFPT permittivity and Born charges with their ground state (4 atoms, 108 k-points, 144-point k-mesh for the field's response in a reduced basis, 48-point k-mesh for the exact exchange in that response, spin-polarised): 5.8 min on 16 vCPUs (Intel Xeon).", "Together these used 2.7 vCPU-hours."]}}